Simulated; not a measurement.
{"title": "Further dissociation, on bare cubic TaN(100), distorted: first AlMe₃ monomer dissociates at its bond to Me; and in this step the fragment gives Me to the face", "sort": "further dissociation", "process": "Steps of this sort occur in chemical vapour and atomic layer deposition. These molecules and this surface are one of many combinations that were calculated for comparison, and need not be a working process.", "equation": "AlMe₂* → AlMe* + Me*", "notation": "A star marks what is bound to the surface. Me is methyl.", "surface": "bare cubic TaN(100), distorted, carrying the product of AlMe₃ → AlMe₂* + Me*. Its Al atom is bonded to one N of the face's own", "molecules": ["AlMe₃, trimethylaluminium (TMA)"], "series": [{"series": "on several surfaces: first AlMe₃ monomer dissociates at its bond to Me; and in this step the fragment gives Me to the face", "what_changes": "the surface", "here": "bare cubic TaN(100), distorted"}, {"series": "on bare cubic TaN(100), distorted: first MMe₃ dissociates at its bond to Me; and in this step the fragment gives Me to the face", "what_changes": "the central atom M", "here": "Al"}, {"series": "on bare cubic TaN(100), distorted: AlMe₃ monomer loses one Me after another, the first as it arrives from the gas", "what_changes": "the number of ligands already lost", "here": 1}], "method": {"slab": "The slab was cut from the bulk crystal, with 3 atomic layers. The lowest is held at the bulk's places. The best arrangements from annealing with the learned potential PET-MAD-S were at most 0.01 eV lower in DFT. The cell has r²SCAN+rVV10's own lattice constants. Real cubic TaN has vacancies. This perfect, thin slab distorts, which lifts one top N in four and lowers the energy by about 0.17 eV for each top Ta. That pattern is this cell's, not a measured one, and an adsorbate can change it. For this record DFT relaxed all but the 32 held atoms of the slab's 109 (AlTa₄₈C₃H₉N₄₈), in a periodic cell of 12.41 by 12.41 Å at 90° (1.54 nm²) that is 22.5 Å high.", "dft": "Plane-wave PAW DFT in our DFT code, with a cutoff of 510 eV (around which the plane waves fade out), a 3×3 mesh of k-points centred on Γ, Gaussian smearing of 0.2 eV and a dipole correction. Structures were converged on r²SCAN+rVV10's own forces, to 0.03 eV/Å unless a doubt says otherwise, by our optimiser, in which a learned potential only chooses the next point. Each energy is then a single point with a search for lower electronic states, magnetic ones included. The values in rev-vdW-DF2 and RPBE are such single points on r²SCAN+rVV10's structures, and not those methods' own minima or saddles. RPBE has no dispersion term, so can put a state that dispersion binds, as it does a large adsorbed molecule, far too high.", "search": "Paths were searched with the potential PET-MAD (PET-MAD-S 1.6, learned from r²SCAN without spin), with D3(BJ) added. From 6 choices of reacting atoms it relaxed 336 poses with the bonds half made, tried to climb from 48 of them to saddles, and drove the bonds from 30 other starts, and found 16 paths, repeats included. The choices were of these sorts: towards a Ta atom bonded to one C and five N; towards a Ta atom bonded to five N. A second learned potential made 153 further searches for saddles. 4 of the lowest paths were then tried in DFT. A path, or another reaction altogether, may exist.", "zero_point_terms": "They are harmonic, from the vibrations of 16 atoms at and around the reacting bonds, with all the others held. Each is for r²SCAN+rVV10's own states, and needn't suit a method whose value is between others.", "warnings": "The optimiser's points go through the program's interface for dynamics, which can warn of a trajectory's energy whenever the search jumps to an unrelated structure. A real change of electronic state at a given structure shows against its single point, and is then listed as a doubt."}, "known_errors": ["This sort of step hasn't been checked against measurements. Where 17 of our saddles' energies from the gas were set against experiments, mostly for small molecules on silicon and metals, r²SCAN+rVV10 was off by 0.38 eV on average (70% of their mean size), and too low in 16. On the same structures the error was 0.30 eV (55%) in rev-vdW-DF2, 0.28 eV (51%) in RPBE.", "In 97 random steps of this kind, searched with one potential, a second search with twice the tries found a path more than 0.1 eV lower, or one with no barrier, in 16, where barriers averaged 0.9 eV. Three slower ones hadn't ended, and neither search can find a mechanism that wasn't among its routes.", "On our structures, mostly of non-metals, VASP's single points repeated 133 of r²SCAN+rVV10's barriers to 0.008 eV on average (1% of their mean size), and 159 reaction energies to 0.012 eV (1%). A finer k-mesh moved such values by under 0.01 eV on average (under 1%), and by 0.17 eV at most.", "This face's energies depend on the slab's thickness. Molecules and reactions weren't tested so. ", "Energies are electronic ones, extrapolated to no smearing, with no zero-point, thermal or entropy terms and no spin–orbit coupling. They hold for this slab and coverage, and the slab's size wasn't varied for this case."], "doubts": ["Some of these results are doubtful; see the notes after them."], "reacting_bonds": {"where_the_product's_search_began": "towards a Ta atom bonded to five N", "bonds_to_break": ["Al97–C98"], "pairs_that_the_search_drew_together": ["C98–Ta74"]}, "outcome": "No path for this step was found, so the barrier is unknown. One search ended thus: “The search hadn't ended after 99 DFT calculations.” The product is the lowest that a separate search with the potential found, relaxed by DFT.", "values": [{"quantity": "barrier", "definition": "No path was found.", "eV": null}, {"quantity": "reaction energy", "definition": "The energy of the surface after the step less that of the surface before the step. It's negative where the step releases energy.", "eV": {"r²SCAN+rVV10": -0.03, "rev-vdW-DF2": -0.15, "RPBE": 0.1}, "agreement": "The slab's 2 methods with dispersion agree on the sign, and span 0.12 eV.", "zero_point_term_to_add_eV": {"r²SCAN+rVV10": -0.02}}], "notes": ["In rev-vdW-DF2 the atoms' moments differ much from r²SCAN+rVV10's in the surface before the step and the surface after the step.", "In RPBE the atoms' moments differ much from r²SCAN+rVV10's in the surface before the step and the surface after the step."], "states": {"about": "All of these are r²SCAN+rVV10's, unless a key names another method. An atom's number is its place in the cell, and a bonded neighbour is any atom within about 1.3 times the sum of the covalent radii, which at a saddle can be a mere contact. Energies count from the surface before the step, with any arriving gas far away. Atoms' moments are Hirshfeld's. A d band's centre is taken from 10 eV below the Fermi level to 5 eV above. The dipole is the whole cell's, and is positive where its positive end is on top.", "in_order": [{"state": "the surface before the step", "is": "a minimum", "energy_eV": 0.0, "lengths_Å": {"Al97–C98": 2.09, "C98–Ta74": 3.94}, "bonded_neighbours_Å": {"Ta74": "N89 2.13, N90 2.21, N58 2.27, N85 2.32, N86 2.37", "Al97": "C106 1.97, C98 2.09, N86 1.99", "C98": "H100 1.09, H101 1.10, H99 1.10, Al97 2.09, Ta75 2.44"}, "bader_charges_e": {"Ta74": 1.27, "Al97": 2.0, "C98": -0.77}, "moments_muB": {"cell": -0.46, "Ta74": 0.0, "Al97": 0.0, "C98": 0.0}, "work_function_eV": 3.54, "d_band_centres_from_the_fermi_level_eV": {"Ta74": 0.04}, "cell's_moment_by_method_muB": {"r²SCAN+rVV10": 0.5, "rev-vdW-DF2": 0.0, "RPBE": 0.6}, "dipole_e_Å": 0.15}, {"state": "the surface after the step", "is": "a minimum", "energy_eV": -0.03, "lengths_Å": {"Al97–C98": 4.96, "C98–Ta74": 3.88}, "bonded_neighbours_Å": {"Ta74": "N58 2.09, N85 2.17, N86 2.18, N90 2.25, N89 2.26", "Al97": "N82 1.95, C106 2.06", "C98": "H99 1.10, H101 1.10, H100 1.10, Ta75 2.21"}, "bader_charges_e": {"Ta74": 1.88, "Al97": 1.06, "C98": -0.43}, "moments_muB": {"cell": -0.09, "Ta74": 0.05, "Al97": -0.01, "C98": 0.0}, "work_function_eV": 3.68, "cell's_moment_by_method_muB": {"r²SCAN+rVV10": 0.1, "rev-vdW-DF2": 0.0, "RPBE": 0.2}, "dipole_e_Å": 0.04, "other_bonds_since_the_reactants": "Ta71–C106, Ta71–H109 and N82–Al97 formed, and N86–Al97 parted"}]}, "structures": {"about": "Positions in Å of the reacting groups and the atoms that hold them, with the vacuum along +z. The slab is periodic in its plane, so two bonded atoms may be printed a cell apart. The minima and saddles are r²SCAN+rVV10's.", "the surface before the step": "N58 10.82 7.68 8.09; Ta74 10.97 7.77 10.35; Ta75 10.90 10.77 10.32; N82 6.19 9.30 10.51; N85 9.28 6.17 10.33; N86 9.17 9.31 10.39; N89 12.35 6.16 10.54; N90 12.51 9.32 10.63; Al97 9.71 9.07 12.29; C98 10.65 10.88 12.74; H99 10.97 10.31 13.63; H100 9.87 11.58 13.07; H101 11.55 11.47 12.54; C106 8.15 9.01 13.50", "the surface after the step": "N58 10.89 7.56 8.12; Ta74 10.75 7.71 10.20; Ta75 10.77 10.85 10.42; N82 6.27 9.36 10.20; N85 9.34 6.18 10.80; N86 9.26 9.28 10.49; N89 12.39 6.16 10.38; N90 12.37 9.28 10.34; Al97 6.30 9.14 12.13; C98 10.96 10.75 12.61; H99 10.51 11.61 13.12; H100 12.03 10.74 12.89; H101 10.52 9.84 13.04; C106 7.38 10.77 12.78"}, "notes_on_the_results": {"doubts": ["The program warned of the electronic state or energy of the surface after the step (changed order, unconfirmed state)."]}, "run_times": ["search for the lowest product with the learned potential PET-MAD and D3(BJ), 2 runs (109 atoms): 288 to 358 s each on 16 vCPUs (AMD EPYC, Intel Xeon).", "first guesses at the step's saddles with the learned potential PET-MAD and D3(BJ), 3 runs (109 atoms): 407 to 509 s each on 16 vCPUs (AMD EPYC).", "relaxations with a learned potential, and not DFT, 2 runs (109 atoms): 40 to 50 s each on one shared H100.", "checks of the proposed structures with the learned potential PET-MAD and D3(BJ), 4 runs (109 atoms): 25 to 221 s each on 8 vCPUs (AMD EPYC, Intel Xeon).", "r²SCAN+rVV10 relaxation in our DFT code, with the learned potential PET-MAD choosing the steps (96 atoms): 618 s on 16 vCPUs (AMD EPYC).", "a run of our DFT code that needed more memory (96 atoms): 10,564 s on 16 vCPUs (AMD EPYC).", "r²SCAN+rVV10 single point in our DFT code, with a search for lower electronic states, 9 runs (96 to 109 atoms): 2,487 to 5,515 s each on 32 vCPUs (AMD EPYC, Intel Xeon).", "r²SCAN+rVV10 relaxation of a molecule in our DFT code, with the learned potential PET-MAD choosing the steps (13 atoms): 20 s on 8 vCPUs (AMD EPYC).", "r²SCAN+rVV10 single point of a molecule in our DFT code, with a search for lower electronic states (13 atoms): 33 s on 8 vCPUs (AMD EPYC).", "r²SCAN+rVV10 relaxation in our DFT code, with the learned potential PET-MAD choosing the steps, 8 runs (109 atoms): 3,464 to 8,579 s each on 32 vCPUs (AMD EPYC, Intel Xeon).", "search for the step's paths with the learned potential PET-MAD and D3(BJ), 2 runs (109 atoms): 2,007 to 3,631 s each on 16 vCPUs (AMD EPYC, Intel Xeon).", "searches for saddles and their ends with a learned potential, and not DFT, 6 runs (109 atoms): 14 to 128 s each on one shared H100.", "turning groups about their bonds, with no energies, 2 runs: 2 to 3 s each on 4 vCPUs (AMD EPYC, Intel Xeon).", "r²SCAN+rVV10 search for saddles and their ends in our DFT code, with the learned potential PET-MAD choosing the steps, 2 runs (109 atoms): 54,162 to 54,464 s each on 32 vCPUs (Intel Xeon).", "rev-vdW-DF2 single point in our DFT code, with a search for lower electronic states, 2 runs (109 atoms): 858 to 871 s each on 32 vCPUs (AMD EPYC 9755).", "RPBE single point in our DFT code, with a search for lower electronic states, 2 runs (109 atoms): 1,264 to 1,487 s each on 32 vCPUs (AMD EPYC).", "r²SCAN+rVV10 force constants by finite differences in our DFT code, 2 runs (109 atoms): 15,218 to 17,435 s each on 32 vCPUs (AMD EPYC 9755, Intel Xeon)."]}